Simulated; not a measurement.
{"formula": "FeOCl", "space_group": "Pmmn", "property": "how the gap and the moments change with volume and pressure", "method": {"name": "a calculation under pressure, starting from the crystal as relaxed in LDA", "program": "our DFT code", "run_in": "LDA", "as_run": ["Our DFT code calculated the response to pressure, in LDA."], "in_general": "The crystal is held at 2% less and more volume, or 1% if its gap is narrow, with its shape and atoms relaxed, in the ground state's own method and magnetic order. The gap is that method's own, and not a hybrid's. No slope counts where the two sides differ widely, as when another band edge or spin state takes over. Our DFT code or VASP gives each cell's forces, stress, moments and levels. Our DFT code relaxes the atoms, and our own scripts do so for VASP, whose stress they correct for its cutoff. They also choose the cells and take differences.", "caveats": ["The ground state's runs didn't search the filling of the open d or f shell, so a state of lower energy, perhaps with a gap, may have been missed."]}, "notes": ["Our DFT code calculated the response to pressure, in LDA.", "These calculations were built for searches that have targets. A number that is said to meet or count for no target, or not to be judged, is one that we don't rely on."], "values": {"gap's_slope_with_the_logarithm_of_the_volume_in_eV": null, "gap's_slope_with_pressure_in_meV_per_GPa": null, "least_direct_gap's_slope_with_the_logarithm_of_the_volume_in_eV": null, "growth_of_the_moments_for_1%_more_volume_in_%": 0.05, "bulk_modulus_under_hydrostatic_pressure_in_GPa": null}, "structure": {"origin_choice": 2, "cell": {"a": 3.073, "b": 3.634, "c": 7.107}, "sites": [["Fe", "2a", 0.25, 0.25, 0.1117], ["O", "2b", 0.25, 0.75, 0.061], ["Cl", "2b", 0.25, 0.75, 0.6737]], "relaxed_in": "LDA", "starting_structure": "a measured one from the Crystallography Open Database"}, "notes_on_the_results": {"notes": ["Under pressure: with 2% less and more volume (steps of 0.02 in ln V), and the shape and atoms relaxed, in the same magnetic order, the pressure changes by +0.86 and −0.64 GPa, which is a bulk modulus of 37.5 GPa. Each 1% of volume changes a by 0.05%, b by 0.06% and c by 0.89%. Since layers, chains and molecules are too easily squeezed without dispersion forces, that modulus can't be trusted, and nor can a slope per GPa, so neither counts for a target.", "The integral of the spin density's size, which is 0.34 μB per atom, changes by −0.11% when squeezed and by +0.09% when stretched, so d ln m/d ln V is 0.05. The net moment doesn't change."]}, "run_times": {"this_calculation": ["Our DFT code, LDA relaxation in a fixed cell, 6 runs (6 atoms, 1,080 k-points, spin-polarised): from 14 s (2 steps) to 52 s (5 steps) on 16 vCPUs, summing to 2.9 min."]}}